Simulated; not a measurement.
{"formula": "RbSnSeS2", "space_group": "P-1", "property": "effective masses", "method": {"name": "r²SCAN+rVV10 without spin–orbit coupling or phonons, as the bare bands' conductivity masses, averaged over each edge's carriers at 300 K", "program": "The DFT code and BoltzTraP2 26.3.1", "known_error": "In our tests against HSE06 with spin–orbit coupling, r²SCAN's mean masses were 8% off for the electrons of 12 semiconductors and 13% off for the holes of nine, which were mostly too light."}, "notes": ["A carrier's mass is the harmonic mean over directions.", "The distance to the next band is the least at one k-point, among the states within 0.1 eV of the edge.", "Coordinates of k are in the reciprocal axes of the conventional cell.", "The remaining notes are on the crystal's structure and ground state.", "The gap in r²SCAN+rVV10 is typically 20 to 30% too narrow, by our tests."], "caution": "The crystal's structure or ground state is in some doubt; see the notes after the results.", "structure": {"cell": {"a": 6.836, "b": 6.65, "c": 7.762, "alpha": 95.1, "beta": 116, "gamma": 107.86}, "sites": [["Rb", "2i", 0.248, 0.1894, 0.3796], ["Sn", "2i", 0.2182, 0.5191, 0.9234], ["Se", "2i", 0.3309, 0.1889, 0.9396], ["S", "2i", 0.1652, 0.6188, 0.6071], ["S", "2i", 0.2261, 0.6862, 0.2196]], "relaxed_in": "r²SCAN+rVV10", "starting_structure": "a calculated one from the Open Quantum Materials Database"}, "values": {"electron_mass_mₑ": 0.63, "electron_masses_by_direction_mₑ": {"at 26° from the normal to the ab plane": 0.33, "at 19° from [1−10]": 1.1, "at 21° from [110]": 1.3}, "electron_density_of_states_mass_mₑ": 0.75, "effective_density_of_conduction_states_at_300_K_per_cm3": 1.6e+19, "conduction_bottom_at": "zone-boundary point k = (0, 0.5, 0)", "distance_to_the_next_conduction_band_eV": 0.98, "hole_mass_mₑ": 1.7, "hole_masses_by_direction_mₑ": {"at 2° from [111]": 0.74, "at 14° from [1−11]": 4.0, "at 19° from a": 5.5}, "hole_density_of_states_mass_mₑ": 2.2, "effective_density_of_valence_states_at_300_K_per_cm3": 8.4e+19, "valence_top_at": "zone-boundary point k = (0.5, −0.5, 0)", "distance_to_the_next_valence_band_eV": 0.33}, "ground_state": {"method": "r²SCAN+rVV10", "program": "dft", "energy_above_hull_meV_per_atom": 15, "magnetic_order": "none"}, "notes_on_the_results": {"notes": ["The remaining notes are on the crystal's structure and ground state.", "Another structure of this formula, one from OQMD in space group P-1 too but with its atoms arranged differently, lies 10 meV per atom below the crystal."]}, "run_times": {"this_property": ["r²SCAN+rVV10 single point with band energies, 5 runs (10 atoms, 36 k-points): from 6 s (bands at 290 k-points) to 17 s (bands at 263 k-points) on 16 vCPUs, summing to 56 s.", "BoltzTraP2, band interpolation and Boltzmann transport (10 atoms, 3 bands, 619 irreducible k-points): 7 s on 4 vCPUs (AMD EPYC).", "Together these used 15 vCPU-minutes."]}}